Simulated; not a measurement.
{"formula": "AgBSe2", "space_group": "P2_1", "property": "spin–orbit splittings at the band edges", "method": {"name": "r²SCAN with spin–orbit coupling", "program": "dft", "known_error": "In our tests on 11 semiconductors with no atom heavier than tellurium, r²SCAN's split-off energies were typically 5% under the measured ones (in Carrier and Wei, arXiv:cond-mat/0403409), while its gaps are usually too narrow, and its spin splittings have had only one test against measurement (Sakano et al., arXiv:1205.3005)."}, "notes": ["The bands, and so the gap, were made self-consistent with spin–orbit coupling, with no atom moved.", "Coordinates of k are in the reciprocal axes of the conventional cell.", "The remaining notes are on the crystal's structure and ground state.", "r²SCAN+rVV10 puts Cu's and Ag's filled d levels too high, so such a compound's gap is typically 0.6 to 1.1 eV too narrow, and can close."], "caution": "The crystal's structure or ground state is in some doubt; see the notes after the results.", "structure": {"cell": {"a": 5.525, "b": 4.238, "c": 7.32, "beta": 94.06}, "sites": [["Ag", "2a", 0.0742, 0, 0.1395], ["B", "2a", 0.0904, 0.8526, 0.6363], ["Se", "2a", 0.2084, 0.6208, 0.4152], ["Se", "2a", 0.3079, 0.8602, 0.8522]], "relaxed_in": "r²SCAN+rVV10", "starting_structure": "a calculated one from the Alexandria database"}, "values": {"r²SCAN_gap_without_the_coupling_eV": 1.23, "r²SCAN_gap_with_the_coupling_eV": 1.18, "valence_top_at": "near k = (0.4, 0, 0.4)", "conduction_bottom_at": "near k = (0.42, 0, −0.46)", "valence_spin_splitting_meV": 95, "valence_spin_splitting_coefficient_α_eV_Å": 0.46, "conduction_spin_splitting_meV": 6, "conduction_spin_splitting_coefficient_α_eV_Å": 0.18}, "ground_state": {"method": "r²SCAN+rVV10", "program": "dft", "energy_above_hull_meV_per_atom": 104, "magnetic_order": "none"}, "notes_on_the_results": {"notes": ["Without the coupling, neither edge is a threefold level that lies clear of the other bands, so no split-off energy is given.", "Spins at the valence edge: the band's two branches lie 95 meV apart. The edge lies 0.154 Å⁻¹ from the zone-boundary point k = (0.5, 0, −0.5), where time reversal makes them meet, and 47 meV higher than the band there. Near that point they part by 2αk, with a linear coefficient α of 0.46 eV Å roughly along [1 0 1] and next to nothing across it. The spins keep mostly to one axis, roughly along [0 0 1]. Their component along it makes up 99% of their squared length, with each direction of k weighted by its splitting squared. Rashba's pattern makes up 27% of the spins' squared length, with the same weights.", "Spins at the conduction edge: the band's two branches lie 5.8 meV apart. The edge lies 0.099 Å⁻¹ from the zone-boundary point k = (0.5, 0, −0.5), where time reversal makes them meet, and 2.3 meV lower than the band there. Near that point they part by 2αk, with a linear coefficient α of 0.18 eV Å roughly along [2 0 3] and next to nothing across it. The edge was found in a direction in which α is under 0.05 eV Å. The spins keep mostly to one axis, roughly along [3 0 2]. Their component along it makes up 96% of their squared length, with each direction of k weighted by its splitting squared. Rashba's pattern makes up 10% of the spins' squared length, with the same weights.", "The remaining notes are on the crystal's structure and ground state.", "Another structure of this formula, one built by analogy with a form of CuBSe₂, in space group I-42d, lies 58 meV per atom below the crystal."]}, "run_times": {"this_property": ["r²SCAN single point, 2 runs (8 atoms): 9 s (60 k-points) and 15 s (240 k-points) on 4 vCPUs (AMD EPYC).", "r²SCAN single point with band energies, 3 runs (8 atoms, 60 k-points): from 13 s (bands at 38 k-points) to 21 s (bands at 120 k-points) on 4 vCPUs (AMD EPYC), summing to 50 s.", "r²SCAN+SOC single point with band energies (8 atoms, 60 k-points, with a search for the band edges over many further k-points): 23 s on 16 vCPUs (AMD EPYC).", "Together these used 11 vCPU-minutes."]}}